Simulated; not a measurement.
{"formula": "BaCo2(PO4)2", "space_group": "P-3", "property": "magnetic ordering temperature, exchange couplings and magnons", "method": {"name": "r²SCAN+U (U = 2.3 eV on Co) fit to collinear orders' energies, with a classical Monte Carlo", "program": "The DFT code and UppASD 6.0.2", "known_error": "On oxides and fluorides with a U it was mostly too low, and came within a quarter of the measured ordering temperature for 7 of 9 in our first test but only 1 of 11 in a second, where it gave 0.1 to 2 times the measured one, and it was far too high for a ferromagnetic iodide."}, "notes": ["The couplings are from the energies of collinear orders, with the relaxed crystal held. 13 runs were made, in cells of up to 26 atoms. The k-meshes have 24 to 48 points.", "The magnons are from linear spin-wave theory without anisotropy.", "The Curie–Weiss temperature is much rougher than an ordering temperature, and can have the wrong sign where couplings compete.", "A coupling's neighbours are the number of such pairs that an atom of its first site has, on average.", "With the same couplings, quantum spins S would have mean-field and Curie–Weiss temperatures (S + 1)/S times as large as these classical ones.", "With a U the couplings and magnons may still be too strong. Classical spins order too low, which can hide that in the temperature.", "The remaining notes are on the crystal's structure and ground state.", "A real form can lie above another if it is made at high pressure or temperature. DFT can also misrank two forms, as r²SCAN puts rutile above anatase, and hcp Co above bcc.", "In our tests on oxides, the gap in r²SCAN with a U missed measured ones by 0.5 eV on average, and was about as often too wide as too narrow.", "r²SCAN+U can choose the wrong magnetic order, or give one to a crystal that really has none."], "caution": "The crystal's structure or ground state is in some doubt; see the notes after the results.", "values": {"neel_temperature_K": 1.8, "mean_field_temperature_K": 6.0, "curie_weiss_temperature_K": -10, "model_keeps_the_order": true, "magnon_bandwidth_meV": 0.85, "fastest_magnon_speed_km_per_s": 0.21, "mean_spins_with_what_they_induce_μB": {"Co": 3.0}, "chief_couplings": [{"pair": "Co–Co", "distance_Å": 4.38, "neighbours": 3, "spins": "opposed", "J_meV": -0.7}, {"pair": "Co–Co", "distance_Å": 5.34, "neighbours": 6, "spins": "parallel", "J_meV": -0.09}, {"pair": "Co–Co", "distance_Å": 5.87, "neighbours": 3, "spins": "opposed", "J_meV": -0.01}, {"pair": "Co–Co", "distance_Å": 7.94, "neighbours": 3, "spins": "opposed", "J_meV": 0.0}, {"pair": "Co–Co", "distance_Å": 8.11, "neighbours": 2, "spins": "parallel", "J_meV": 0.0}]}, "measured": ["Measured on BaCo2(PO4)2 (trigonal BaMg2(AsO4)2 type, R-3): Néel temperature 7 K (polycrystal, collinear antiferromagnetic structure, k = [1/2,0,kz], coexisting with helical one).", "Measured on BaCo2(PO4)2 (trigonal BaMg2(AsO4)2 type, R-3): Néel temperature 3.8 K (polycrystal, helical structure, coexisting with collinear antiferromagnetic one)."], "structure": {"cell": {"a": 5.341, "c": 8.11}, "sites": [["Ba", "1a", 0, 0, 0], ["Co", "2d", "1/3", "2/3", 0.3083], ["P", "2d", "1/3", "2/3", 0.7287], ["O", "2d", "1/3", "2/3", 0.5432], ["O", "6g", 0.0381, 0.4302, 0.7979]], "relaxed_in": "r²SCAN+U (U = 2.3 eV on Co)", "starting_structure": "a calculated one from the Materials Project"}, "ground_state": {"method": "r²SCAN+U", "program": "dft", "energy_above_hull_meV_per_atom": 24, "magnetic_order": "antiferromagnetic"}, "notes_on_the_results": {"notes": ["They are fitted to E = −Σ J e·e over pairs of unit vectors, so a positive J favours parallel spins. There are 6 couplings, out to 8.1 Å, which take in those of longer bonds. Of the couplings, 1 is too small to tell from none, and taken as none. The fit misses the energies by 0.00 meV per spin, where those energies span 2.1 meV per spin.", "All of one atom's couplings add up to: Co +1.56 meV. In such a sum each counts as positive where it favours this order. In the model, parallel spins lie 2.1 meV per spin above this order, with the structure held.", "In the model this order is stable against every small turn, so no spiral, canting or other order lies lower.", "The remaining notes are on the crystal's structure and ground state.", "The crystal lies 24 meV per atom above another structure of this formula, a measured one (COD 2007824) in space group R-3."]}, "run_times": {"this_property": ["r²SCAN+U single point, 2 runs (13 atoms, 48 k-points, spin-polarised): 10 to 16 s each on 4 vCPUs (AMD EPYC).", "r²SCAN+U single point, 11 runs (26 atoms, spin-polarised): from 9 s (36 k-points) to 22 s (24 k-points) on 16 vCPUs (AMD EPYC), summing to 2.5 min.", "UppASD, classical Heisenberg Monte Carlo temperature scan with the model's ground state and spin waves (2 spins and 17 couplings per cell, supercells of some thousands of spins): 23 s on 16 vCPUs (AMD EPYC).", "Together these used 47 vCPU-minutes."]}}